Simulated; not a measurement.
{"formula": "NiV2O6·4H2O", "space_group": "C2/c", "property": "lattice thermal conductivity", "of": {"temperature_K": 300}, "method": {"name": "harmonic phonons by finite displacements in r²SCAN+U", "program": "Our DFT code for the forces and phonopy 4.13 for the interpolation, with our own scripts for the force constants and sums", "known_error": "In our tests of r²SCAN, 11 of 136 crystals with a measured structure had an imaginary mode, and in 7 crystals whose lowest mode was at 20i to 73i cm⁻¹, VASP's lay within 9 cm⁻¹ of it."}, "notes": ["Wavevectors q are in the reciprocal axes of the conventional cell.", "The remaining notes are on the crystal's structure and ground state.", "In our tests on oxides of divalent Mn or Ni, the gap in r²SCAN with a U was mostly too narrow, by up to 1.8 eV.", "r²SCAN+U can choose the wrong magnetic order, or give one to a crystal that really has none."], "caution": "Some of these results are doubtful; see the notes after them.", "structure": {"cell": {"a": 13.422, "b": 9.599, "c": 6.849, "beta": 112.04}, "sites": [["Ni", "4c", 0.25, 0.25, 0], ["V", "8f", 0.1046, 0.0315, 0.1941], ["O", "8f", 0.059, 0.0477, 0.4257], ["O", "8f", 0.1153, 0.3337, 0.7884], ["O", "8f", 0.1269, 0.3954, 0.4157], ["O", "8f", 0.1563, 0.1833, 0.1704], ["O", "8f", 0.2083, 0.0714, 0.8234], ["H", "8f", 0.1018, 0.4296, 0.8197], ["H", "8f", 0.1131, 0.3376, 0.6433], ["H", "8f", 0.1345, 0.326, 0.3177], ["H", "8f", 0.199, 0.43, 0.4939]], "relaxed_in": "r²SCAN+U (U = 2.4 eV on Ni and 1 eV on V)", "starting_structure": "a calculated one from the Materials Project"}, "values": {"conductivity_W_per_m_K": null}, "ground_state": {"method": "r²SCAN+U", "program": "our DFT code", "energy_above_hull_meV_per_atom": 15, "magnetic_order": "antiferromagnetic", "kind_of_order_is_decided_in_this_method": false}, "notes_on_the_results": {"notes": ["No conductivity was calculated, since the Boltzmann equation needs every phonon to be real.", "There are imaginary modes at 1 of the 6 wavevectors that were calculated. The lowest calculated mode is 38i cm⁻¹ at the zone-boundary point q = (1, 0, 0). It has 69% of its kinetic energy on O and 22% on V. H moves furthest. So the crystal would distort at 0 K, unless zero-point motion prevents it. Heat can make such a structure stable, which harmonic phonons can't show.", "The remaining notes are on the crystal's structure and ground state.", "The magnetic order is undecided, since the lowest states are too close to rank with confidence.", "The gap depends on the order: in r²SCAN+U and on the same k-points, another state, with a net moment of 2.0 μB per formula unit, has a gap that is 0.10 eV narrower."]}, "run_times": {"this_property": ["Our DFT code, r²SCAN+U single point, 295 runs (spin-polarised): from 23 s (42 atoms, 48 k-points) to 2.6 min (84 atoms, 24 k-points) on 16 vCPUs, summing to 5.3 h.", "Our DFT code, PBEsol+U single point (42 atoms, 24 k-points, spin-polarised): 10 s on 16 vCPUs (AMD EPYC).", "Our DFT code, PBEsol+U relaxation, 2 runs (42 atoms, spin-polarised): 23 s (24 k-points, 9 steps) and 39 s (120 k-points, 2 steps) on 16 vCPUs (AMD EPYC).", "Our DFT code, PBEsol+U single point with band energies, 3 runs (42 atoms, 120 k-points, spin-polarised): from 43 s (bands at 34 k-points) to 65 s (bands at 121 k-points) on 16 vCPUs (AMD EPYC), summing to 2.6 min.", "Our DFT code, PBEsol+U DFPT permittivity and Born charges with their ground state (42 atoms, 36 k-points, further k-points of its own for the field's response, spin-polarised): 2.0 min on 16 vCPUs (AMD EPYC).", "phonopy, phonon spectrum and thermal properties from given force constants (42 atoms): 19 s on 4 vCPUs (AMD EPYC).", "phonopy, phonon density of states from given force constants (42 atoms): 7 s on 4 vCPUs (AMD EPYC).", "Together these used 86 vCPU-hours."]}}